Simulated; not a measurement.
{"formula": "AgNiSe2", "space_group": "P6_3/mmc", "property": "magnetic ordering temperature, exchange couplings and magnons", "method": {"name": "r²SCAN linear response, with a classical Monte Carlo", "program": "The DFT code and UppASD 6.0.2"}, "notes": ["The spins are turned slightly, with all the electrons free to relax, and the energy is mapped on E = −Σ J e·e over pairs of unit vectors, so a positive J favours parallel spins.", "The Curie–Weiss temperature is much rougher than an ordering temperature, and can have the wrong sign where couplings compete.", "A coupling's neighbours are the number of such pairs that an atom of its first site has, on average.", "The remaining notes are on the crystal's structure and ground state.", "Without a U, r²SCAN can turn an insulating sulfide or selenide with moments into a metal, as r²SCAN did GaV₄S₈ in our tests, though most such metals had no gap in HSE06 either.", "r²SCAN can give a metal moments that are too large, or that the real one lacks, and can choose the wrong order."], "caution": "Some of these results are doubtful; see the notes after them.", "values": {"neel_temperature_K": 318, "mean_field_temperature_K": 395, "curie_weiss_temperature_K": 291, "model_keeps_the_order": true, "magnon_bandwidth_meV": 337, "fastest_magnon_speed_km_per_s": 40, "mean_spins_with_what_they_induce_μB": {"Ni": 0.92}, "chief_couplings": [{"pair": "Ni–Ni", "distance_Å": 3.56, "neighbours": 6, "spins": "parallel", "J_meV": 11.4}, {"pair": "Ni–Ni", "distance_Å": 6.17, "neighbours": 6, "spins": "parallel", "J_meV": -0.7}, {"pair": "Ni–Ni", "distance_Å": 7.12, "neighbours": 6, "spins": "parallel", "J_meV": 4.4}, {"pair": "Ni–Ni", "distance_Å": 8.34, "neighbours": 12, "spins": "opposed", "J_meV": -0.8}]}, "structure": {"cell": {"a": 3.561, "c": 15.085}, "sites": [["Ag", "2c", "1/3", "2/3", 0.25], ["Ni", "2a", 0, 0, 0], ["Se", "4f", "1/3", "2/3", 0.085]], "relaxed_in": "r²SCAN", "starting_structure": "a calculated one from the Alexandria database"}, "ground_state": {"method": "r²SCAN", "program": "dft", "energy_above_hull_meV_per_atom": 59, "magnetic_order": "antiferromagnetic"}, "notes_on_the_results": {"notes": ["In this calculation it is a metal.", "All of one atom's couplings add up to: Ni +102 meV. In such a sum each counts as positive where it favours this order. The model fades them out between 12 and 24 Å, and each sum is of the faded ones, though the chief couplings are given whole. In the model, parallel spins lie 13 meV per spin above this order, with the structure held.", "In the model this order is stable against every small turn, so no spiral, canting or other order lies lower.", "Moments this small change their size as they turn, which the model leaves out, so the temperatures may be wrong by a factor of two or more.", "The magnons are from linear spin-wave theory without anisotropy. The higher magnons would be broadened by the electrons' spin flips. The model holds these small moments at a fixed size, so its magnons may be far off.", "The response is on a k-mesh of 784 points, with a smearing of 0.1 eV.", "A metal's distant couplings converge slowly. In our test on 142 metals of up to 16 atoms, by the force theorem, a k-mesh 1.5 times as fine, with the couplings faded out by 36 Å, changed the mean-field temperature by a median 1%. It changed those stiffnesses and magnon speeds that we would give as values by a median 3%, and one in ten by over 14%, and it reversed the order's stability against small turns in 9 of the metals.", "The remaining notes are on the crystal's structure and ground state.", "The Ni ions lie on a symmetry axis and, by a rough count from the net moment, may have their d level partly filled, and no run started from a Jahn–Teller distortion that alternates from ion to ion. So r²SCAN could have missed a gap that needs such a distortion, or an order of the orbitals or charges."]}, "run_times": {"this_property": ["r²SCAN single point (8 atoms, 128 k-points, spin-polarised, light settings): 8 s on 4 vCPUs (Intel Xeon).", "r²SCAN single point with exchange couplings (8 atoms, 784 k-points, spin-polarised): 4.7 min on 16 vCPUs (Intel Xeon).", "UppASD, classical Heisenberg Monte Carlo temperature scan with the model's ground state and spin waves (2 spins and 696 couplings per cell, supercells of some thousands of spins): 6.3 min on 2 vCPUs (AMD EPYC).", "Together these used 88 vCPU-minutes."]}}